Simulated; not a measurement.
{"film": "RuSi", "face": "CsCl-type RuSi(110)", "precursor": "Ru(dmbd)(CO)3", "co_reactants": ["SiH4", "H2"], "abbreviations": {"dmbd": "2,3-dimethylbutadiene, C6H10"}, "about": "A calculated cycle of thermal atomic layer deposition (ALD), in growth on one face of the film itself, so it says nothing of nucleation on another material. Its values are calculated, and use a measurement only where they say so. The precursor and the process may never have been tried, and volatility wasn't calculated. * marks an adsorbed species, (g) a gas and (s) a solid. Formulas show which atoms are joined, and no multiple bonds.", "caveat": "In rev-vdW-DF2's tests of this slab with Cl, CO and an adatom, a finer k-mesh than the energies' moved an energy of adsorption by up to 0.03 eV (1.5%), a wider cell (where the site was the same) by 0.02 eV (1.1%), and more held layers by 0.04 eV (2.2%), where the percentages are of those energies' mean size. The film is taken to be this form of the crystal, though it may grow in another, or be amorphous.", "series": ["Thermal ALD on CsCl-type RuSi(110) with SiH4 and then H2, in which the metal's precursor changes", "Thermal ALD on CsCl-type RuSi(110) from Ru(dmbd)(CO)3, in which the co-reactant changes", "Thermal ALD from Ru(dmbd)(CO)3 and SiH4 and then H2, in which the film or its face changes"], "conditions": "Ru(dmbd)(CO)3 at 10 Pa for 2 s, then SiH4 at 100 Pa for 10 s, then H2 at 100 Pa for 10 s, each followed by 5 s in vacuum.", "method": {"slab": "The slab was cut from the crystal at rev-vdW-DF2's lattice (a = 2.931 Å), and is 6.3 Å thick, with its lowest 50% of atoms held and Ru and Si outermost. In rev-vdW-DF2 it had the lowest surface energy of 8 endings of 5 low-index faces that aren't polar, each in its smallest cell, at chemical potentials midway between those of the film's equilibria with its two neighbouring solids.", "dft": "Plane-wave PAW DFT in our DFT code. Each adsorbed fragment and each step was calculated alone on a slab about 11 to 14 Å wide. Learned potentials proposed poses and paths, and rev-vdW-DF2 gave the structures and the adsorbates' harmonic vibrations. r²SCAN+rVV10, optB88-vdW and RPBE are single points on those. optB88-vdW is close kin to rev-vdW-DF2, so their agreement shows little. RPBE has no dispersion, and can leave a molecule unbound on those structures, which acts as a false barrier to its landing, so its kinetics means little for bulky precursors.", "network": "The steps were listed by rule: the loss of each ligand, the scissions of small fragments, chosen transfers of H and of ligands, and the ways to volatile products. A step outside that list may be faster. A metal complex or silane that any of our cycles doses is taken only in the pose in which it lands, even where a step makes it on the face. Some have a form that is lower by 0.2 to about 2 eV, so such a step can be far too slow. A larger ligand breaks down only by the one or two routes that a rough search with the learned potential PET-MAD found easiest, and takes H in one order. That choice matters: for one Ru precursor, adding other cycles' carbon fragments cut the growth 7 to 600 times, and the precursor's own deposition thousands of times.", "rates": "Harmonic transition-state theory, on the adsorbates' own modes less a saddle's lowest, with those under 50 cm⁻¹ raised to that, and ideal gases with their full entropy. There's no tunnelling, and equivalent paths count once. Diffusion and a molecule's landing in its adsorbed state are assumed to have no barrier. An atom joins or leaves a solid, with no barrier, as a bare adatom. On a flat face a lone one usually lies well above the solid, so the last ligand may leave more easily at a real step or island. A metal atom can also do so with one of the face's O, as at a kink, and in a further run with one halogen. Either can give etching, which may or may not be real. Where DFT's layers of a compound film's own elements, or of Al or Zn, gather into islands, atoms also pass straight between those and the solids, which can speed etching as well as growth, though a step's values are a lone adatom's. Other atoms first have to leave theirs.", "simulation": "Our own mean-field rate equations, with 15 sites a nm² and nothing fitted to measurements, ran from the clean face for up to 100 cycles. Residues can go on building up for thousands, so even a growth that isn't marked as still changing may later fall, or stop. By-products never return, one with a metal, Si or B but no C or H leaves no faster than its vapour pressure in that functional allows (where it isn't also a reactant, and the calculated solids and 100 Pa of O2 can make it up; RPBE's is often many powers of ten above the others', and can give false etching), and the face keeps its structure. In a cycle, residues stay on top and block the face, and a solid that their chemical potentials favour is only noted. The precursor was also run by itself, on the steps that all its cycles on this face share, and once more with its metal's carbides, nitrides, oxides and phosphides free to grow and one atomic layer of the film within reach. Any carbon of its own can also become graphite, with no barrier, in a third such run, and in no other. In those three its own O, and its N except on a nitride, are crowded as its other fragments are. No other solid has a surface of its own, so the model can miss the growth of an oxide that ends a real window. The cycles ended sooner only where they repeated exactly, or were very slow to integrate. Any others are marked as still changing if their deposit varied by over 5% plus 0.005 atoms a nm² in the last 30, unless they swing. A swing's mean can depend on the time steps. The metal and each calculated compound of the film's two elements can grow, with no barrier to nucleation or to mixing, though a bare metal atom reaches a compound only through its pure solid, and one atomic layer of the earlier film can react in each cycle, or in the whole of a reactant's run by itself. Many windows rest on that depth. Si or B that nothing takes up stays adsorbed, so its dose limits itself by assumption. Bare foreign adatoms that are under 1e-20 a site name no solid, unless the face also holds islands of them, or bare carbon chains.", "crowding": "A fragment's binding weakens as in DFT's layers of it, or of one with the same two or more atoms other than H, and steeply beyond the densest, which a small cell can make too sharp for a large ligand. Any other, and NH3, is raised by the layer's spreading pressure times its van der Waals footprint, and if it's volatile by at most its binding. Any attraction in DFT's layers is left out, unless single atoms gather into islands. A gas with a calculated vapour pressure counts as volatile above 1e-4 Pa, a sharp switch that can itself start or stop the growth. Only this cycle's own layers lend their curves, so another cycle on this face may crowd the same fragment differently. A molecule that may lie on top of the layer takes almost no room, so one that evaporates slowly can pile up past a layer. A metal complex's saddle is raised as its reactants are, and any other by the mean of its two sides. There are no hydrogen bonds between unlike species, so NH3 and H2O are hindered too much. In 5678 of our rev-vdW-DF2 calculations of a fragment or a saddle in a layer of another, made after this rule was chosen, the mean rise was 0.52 eV, and 0.80 eV by this rule, whose mean error was 0.50 eV (77% of the rises' mean size). 40% of those layers were of O, CO, Cl or F, and 75% on pure metals. A full layer can jam, since a step's products need their whole size in it, which can give a false lack of growth. Growth can be very sensitive to those sizes: making one residue 7% smaller cut one cycle's a hundredfold, and giving fragments that differ only in H their own sizes, in place of one, moved some onsets by over 200 K, in several functionals alike. The model also assumes that H crowds only H, that bare metal atoms crowd only each other, that a co-reactant's own O, N, halogen, Si, B, Al or Zn species crowd only each other (but for O beside a halide or oxide precursor), and that all the rest crowd each other. In DFT's layers those groups do crowd each other. The assumption stands in for a real layer's defects and for reactions on top of it, so the groups' amounts can add up to more than a real face holds. One further run has a single group. Where a layer was calculated in two cells, and its lone fragment binds more strongly in the wider one than in the narrower, that gain is left out, as is any smaller repulsion."}, "checks_against_measurements": ["This model missed our pass mark against published processes (70% of each outcome right, and temperatures within 50 K, better than guessing their median and 75% in order). So did an earlier version, whose cases guided its changes. It ran at its own doses, on flat faces, and is fitted to no case, but wasn't built blind to any. Growth counted, self-limited or not, at any temperature that the paper tried, unless one foreign solid stayed favoured. The figures are rev-vdW-DF2's. Its new cases are too few for a pass. Of 6 processes that grew the metal, it grew it in 3, but all of those are just old cases with one more dose. In 6 that grew an oxide or a nitride, it grew no metal, but nothing else either. For 7 precursors, its temperatures of decomposition were a mean 219 K from the published ones (42% of the absolute temperature; +162 K with its sign), or 120 K (23%; +40 K) if their carbon can become graphite, against 85 K for guessing their median. Many of the published ones are only upper bounds, and one is disputed. On the old cases, which are no test of the changes, it grew the metal in 19 of the 24 that did (RPBE in 4, and rev-vdW-DF2 in 2 if every adsorbate crowds every other), and wrongly in 3 of the 11 that didn't. It was off by 78 K (16%; +58 K) in 18 lowest reported temperatures of growth, against 47 K for guessing, and by 267 K (50%; +255 K) in 8 of decomposition, or 126 K (24%; +37 K) with graphite, against 86 K. Temperatures outside 50 to 650 °C count as those ends, and without graphite 9 of the 15 precursors didn't decompose below 650 °C. Most of the processes that grew the metal burn the ligands of Ru, Rh or Ir, and none confirms the model's growth from a chloride, or of a silicide or an aluminide.", "Against the tabulated enthalpies of 26 whole reactions of 12 precursors (halides, carbonyls and RuO₄), for each molecule of precursor, the mean absolute error was 1.57 eV (47% of the mean size) in rev-vdW-DF2, 1.59 (47%) in r²SCAN+rVV10, 1.94 (57%) in optB88-vdW and 1.76 (52%) in RPBE. Every one was too far uphill in every method, so the methods' spread doesn't show this error. VASP repeated three of them in all but RPBE, and was a further 0.05 to 0.36 eV uphill (2% to 13% of the error). In rev-vdW-DF2, 93 differences between them of over 0.3 eV (5.1 on average) were 15% off, and 95% had the right sign. So rev-vdW-DF2 missed our pass mark (0.5 eV and 15%). For 3 that burn two precursors' ligands, the mean absolute error was 5.53 eV (8.9% of the mean size) in rev-vdW-DF2, 4.46 (7.1%) in r²SCAN+rVV10, 5.67 (9.1%) in optB88-vdW and 4.88 (7.8%) in RPBE. So rev-vdW-DF2 missed our pass mark (the same).", "Against 15 barriers of small molecules on Ru, Rh, Ir and NiAl, derived from measurements (three are those of functionals that match molecular beams, one of them RPBE), the mean absolute error was 0.41 eV (46% of the mean size) in rev-vdW-DF2, 0.50 (55%) in r²SCAN+rVV10, 0.35 (39%) in optB88-vdW and 0.16 (18%) in RPBE. On average rev-vdW-DF2 put the 7 from the gas 0.56 eV (77%) too low, the 5 splittings on the surface 0.29 eV (31%) too low and the 3 recombinations 0.28 eV (22%) too high. In rev-vdW-DF2, 29 differences between them of over 0.2 eV (0.87 on average) were 58% off, and 86% had the right sign. So rev-vdW-DF2 missed our pass mark (0.2 eV and 25%, with differences under 50% off and 85% right in sign). RPBE met it. Trends between faces are barely tested. No measured case had a halogen, a precursor or a large ligand, or was on Mo or a silicide.", "Against 9 binding energies of H, O and small molecules on Ru, Rh and Ir, derived from measurements, the mean absolute error was 0.33 eV (29% of the mean size) in rev-vdW-DF2, 0.49 (43%) in r²SCAN+rVV10, 0.33 (29%) in optB88-vdW and 0.29 (25%) in RPBE. In rev-vdW-DF2, all of them were too strong. RPBE's error is mostly that of NH₃ and two alkanes, which it binds too weakly or not at all. In rev-vdW-DF2, 7 differences between them of over 0.2 eV (0.61 on average) were 25% off, and 100% had the right sign. So rev-vdW-DF2 missed our pass mark (0.2 eV and 25%, with differences under 50% off and 85% right in sign). Trends between faces are barely tested. No measured case had a halogen, a precursor or a large ligand, or was on Mo or a compound."], "this_network": {"fragments": 74, "steps": {"with a saddle": 98, "with no saddle on their lowest proposed path": 1, "with an estimated top": 4}, "layers": 15}, "how_steps_are_given": "Each functional's list is the reaction energy and the barrier (electronic, in eV), and log10 of the rate constant per second at 200, 300 and 400 °C. All are for the bare face, and count from reactants that lie apart, so crowding changes them. A rate is the constant times each reactant's coverage, and a landing's is for one site at its dose's pressure. The bonds and the prefactor are rev-vdW-DF2's, and the prefactor goes with the electronic barrier at 300 °C. The lists of fastest steps rank only scissions, chosen transfers and desorption, and not additions or most other reverse steps, which may be faster.", "cycle": {"simulation": "rev-vdW-DF2's at 375 °C", "outcome": "self-limited growth, off the film's composition, with solid SiC favoured", "its last cycle's balance for each Ru atom, to two figures, without traces but with side reactions, which an endless supply of gas can make huge": "Ru(dmbd)(CO)3(g) + 1.5 SiH4(g) → 0.5 Ru2Si3(s) + 0.1 dmbd(g) + 0.47 CH3CHCH2(g) + 0.67 CH3CCH(g) + 0.48 C2H4(g) + 0.43 C2H2(g) + 3 CO(g) + 3.2 H2(g) + 0.071 CH4(g)", "route": "One closed route along that cycle's net flows, for one unit of Ru2Si3. Others run beside it, so its net reaction needn't be the balance. On balance this route takes up no H2.", "net": {"reaction": "2 Ru(dmbd)(CO)3(g) + 3 SiH4(g) → Ru2Si3(s) + 4 CH3CCH(g) + 6 CO(g) + 8 H2(g)", "electronic energy, and free energy at 200, 300 and 400 °C with each gas at 1 bar, in eV": {"rev-vdW-DF2": [9.84, -0.02, -1.82, -3.61], "r²SCAN+rVV10": [10.69, 0.83, -0.97, -2.77], "optB88-vdW": [10.02, 0.16, -1.63, -3.43], "RPBE": [8.81, -1.05, -2.84, -4.64]}, "agreement": "The functionals agree on the sign at 300 °C, where they differ by up to 1.87 eV, or 103% of its mean size.", "by_other_methods": {"about": "Enthalpy at 298 K, partly from measurement. The gases and the solid's free atoms are in each method, in Gaussians, with rev-vdW-DF2's vibrations. The atoms condense by their elements' measured enthalpies of sublimation (CRC Handbook, 2000), and a compound forms from its elements in rev-vdW-DF2. It has no spin–orbit coupling, whose lowering of a heavy atom would put deposition further downhill. No rate or simulation uses it. Against the tabulated enthalpies of 12 reductions of gaseous halides and oxides by H₂, the mean absolute error was 0.46 eV (20% of the mean size) in ωB97M-V, 0.55 (23%) in ωB97M(2) and 0.35 (15%) in CCSD(T). So ωB97M-V missed our pass mark (0.5 eV and 15%). On the 26 reactions by which the slabs' methods were checked, the mean absolute error was 0.72 eV (21% of the mean size) in ωB97M-V, 0.85 (25%) in ωB97M(2) and 0.32 (9.4%) in CCSD(T). On the 3 that burn ligands, the mean absolute error was 1.68 eV (2.7% of the mean size) in ωB97M-V, 1.68 (2.7%) in ωB97M(2) and 0.32 (2.1%) in CCSD(T) (on the 1 that gave a value). No scored case had Rh or Ir.", "enthalpy_at_25_°C_eV": {"CCSD(T)": 6.65, "ωB97M-V": 6.21, "ωB97M(2)": 7.93}}}, "doses": [{"dose": "Ru(dmbd)(CO)3", "sum": "2 Ru(dmbd)(CO)3(g) → 2 Ru(CH3C(CH)C(CH2)CH3)* + 6 CO(g) + H2(g)", "steps": [{"step": "Ru(dmbd)(CO)3(g) → Ru(dmbd)(CO)3*", "times": "2", "rev-vdW-DF2": [-0.8, 0.0, 3.7, 3.7, 3.6], "r²SCAN+rVV10": [-1.0, 0.0, 3.7, 3.7, 3.6], "optB88-vdW": [-0.89, 0.0, 3.7, 3.7, 3.6], "RPBE": [0.55, 0.55, -7.1, -6.0, -5.1]}, {"step": "Ru(dmbd)(CO)3* → Ru(dmbd)(CO)2* + CO*", "times": "2", "note": "Its top isn't a converged saddle, but is held where a learned potential's was.", "rev-vdW-DF2": [-2.07, 0.0, 13.0, 13.1, 13.1], "r²SCAN+rVV10": [-2.14, 0.0, 13.0, 13.1, 13.1], "optB88-vdW": [-1.94, 0.0, 13.0, 13.1, 13.1], "RPBE": [-1.48, 0.19, 8.8, 9.2, 9.4], "log10_prefactor": 13.1}, {"step": "Ru(dmbd)(CO)2* → Ru(dmbd)(CO)* + CO*", "times": "2", "rev-vdW-DF2": [-0.5, 0.12, 11.2, 11.4, 11.6], "r²SCAN+rVV10": [-0.56, 0.13, 11.1, 11.3, 11.5], "optB88-vdW": [-0.48, 0.11, 11.4, 11.6, 11.7], "RPBE": [-0.71, 0.17, 10.7, 11.0, 11.3], "bonds_at_the_saddle": "Ru–C 2.42 Å", "log10_prefactor": 12.5}, {"step": "Ru(dmbd)(CO)* → Ru(dmbd)* + CO*", "times": "2", "rev-vdW-DF2": [0.16, 0.6, 6.4, 7.5, 8.2], "r²SCAN+rVV10": [0.13, 0.64, 6.0, 7.1, 8.0], "optB88-vdW": [0.11, 0.56, 6.8, 7.8, 8.6], "RPBE": [0.12, 0.7, 5.3, 6.6, 7.5], "bonds_at_the_saddle": "Ru–C 2.58 Å", "log10_prefactor": 12.8}, {"step": "Ru(dmbd)* → Ru(CH3C(CH)C(CH2)CH3)* + H*", "times": "2", "rev-vdW-DF2": [0.6, 1.06, 3.3, 5.0, 6.2], "r²SCAN+rVV10": [0.66, 1.11, 2.7, 4.5, 5.8], "optB88-vdW": [0.72, 1.21, 1.7, 3.7, 5.1], "RPBE": [0.8, 1.26, 1.1, 3.2, 4.7], "bonds_at_the_saddle": "C–H 1.84 Å", "log10_prefactor": 14.3}, {"step": "CO* → CO(g)", "times": "6", "rev-vdW-DF2": [1.77, 1.77, -2.3, 0.8, 3.0], "r²SCAN+rVV10": [1.87, 1.87, -3.4, -0.1, 2.2], "optB88-vdW": [1.72, 1.72, -1.7, 1.3, 3.4], "RPBE": [1.4, 1.4, 1.7, 4.1, 5.7], "log10_prefactor": 16.4}, {"step": "2 H* → H2*", "rev-vdW-DF2": [0.1, 0.2, 10.9, 11.2, 11.5], "r²SCAN+rVV10": [0.07, 0.17, 11.2, 11.5, 11.7], "optB88-vdW": [0.12, 0.24, 10.4, 10.8, 11.2], "RPBE": [0.05, 0.16, 11.3, 11.6, 11.8], "bonds_at_the_saddle": "H–H 1.32 Å", "log10_prefactor": 12.9}, {"step": "H2* → H2(g)", "rev-vdW-DF2": [0.35, 0.35, 11.5, 12.1, 12.4], "r²SCAN+rVV10": [0.48, 0.48, 10.1, 10.9, 11.4], "optB88-vdW": [0.26, 0.26, 12.5, 12.8, 13.1], "RPBE": [0.13, 0.13, 13.0, 13.1, 13.1], "log10_prefactor": 15.1}]}, {"dose": "SiH4", "sum": "2 Ru(CH3C(CH)C(CH2)CH3)* + 3 SiH4(g) → Ru2Si3(s) + 4 CH2CC* + 11 H2(g)", "steps": [{"step": "Ru(CH3C(CH)C(CH2)CH3)* → Ru* + CH3C(CH)C(CH2)CH3*", "times": "2", "note": "Its top isn't a converged saddle, but is held where a learned potential's was.", "rev-vdW-DF2": [0.93, 1.76, -6.6, -3.3, -1.0], "r²SCAN+rVV10": [0.81, 1.77, -6.7, -3.4, -1.1], "optB88-vdW": [0.9, 1.56, -4.5, -1.6, 0.5], "RPBE": [1.2, 1.85, -7.6, -4.1, -1.7], "log10_prefactor": 12.2}, {"step": "CH3C(CH)C(CH2)CH3* → CH3C(C)C(CH2)CH3* + H*", "times": "2", "rev-vdW-DF2": [0.23, 0.61, 9.3, 10.2, 10.8], "r²SCAN+rVV10": [0.21, 0.59, 9.5, 10.3, 11.0], "optB88-vdW": [0.17, 0.65, 8.8, 9.8, 10.5], "RPBE": [0.29, 0.68, 8.5, 9.6, 10.3], "bonds_at_the_saddle": "C–H 1.62 Å", "log10_prefactor": 15.5}, {"step": "CH3C(C)C(CH2)CH3* → CH3C(C)C(CH)CH3* + H*", "times": "2", "rev-vdW-DF2": [0.3, 0.7, 7.1, 8.2, 9.0], "r²SCAN+rVV10": [0.19, 0.72, 7.0, 8.1, 8.9], "optB88-vdW": [0.49, 0.86, 5.4, 6.8, 7.9], "RPBE": [0.53, 0.74, 6.7, 7.9, 8.8], "bonds_at_the_saddle": "C–H 1.65 Å", "log10_prefactor": 14.4}, {"step": "CH3C(C)C(CH)CH3* → CH3C(C)C(C)CH3* + H*", "times": "2", "rev-vdW-DF2": [0.0, 0.35, 10.4, 10.9, 11.3], "r²SCAN+rVV10": [0.04, 0.4, 9.9, 10.5, 10.9], "optB88-vdW": [0.02, 0.4, 9.9, 10.5, 10.9], "RPBE": [0.04, 0.41, 9.8, 10.4, 10.9], "bonds_at_the_saddle": "C–H 1.65 Å", "log10_prefactor": 14.0}, {"step": "CH3C(C)C(C)CH3* → 2 CH3CC*", "times": "2", "rev-vdW-DF2": [0.95, 1.86, -4.9, -1.5, 0.9], "r²SCAN+rVV10": [0.96, 1.98, -6.2, -2.6, 0.0], "optB88-vdW": [0.97, 1.82, -4.4, -1.1, 1.2], "RPBE": [0.78, 1.8, -4.3, -1.0, 1.3], "bonds_at_the_saddle": "C–C 2.36 Å", "log10_prefactor": 14.9}, {"step": "CH3CC* → CH2CC* + H*", "times": "4", "rev-vdW-DF2": [0.5, 1.27, 0.4, 2.5, 3.9], "r²SCAN+rVV10": [0.56, 1.37, -0.7, 1.6, 3.2], "optB88-vdW": [0.47, 1.31, 0.0, 2.1, 3.6], "RPBE": [0.55, 1.43, -1.3, 1.1, 2.7], "bonds_at_the_saddle": "C–H 1.63 Å", "log10_prefactor": 13.6}, {"step": "SiH4(g) → SiH4*", "times": "3", "rev-vdW-DF2": [-1.57, 0.0, 5.2, 5.1, 5.1], "r²SCAN+rVV10": [-1.78, 0.0, 5.2, 5.1, 5.1], "optB88-vdW": [-1.37, 0.0, 5.2, 5.1, 5.1], "RPBE": [-0.94, 0.0, 5.2, 5.1, 5.1]}, {"step": "SiH4* → SiH3* + H*, with no saddle by assumption", "times": "3", "note": "Many starts of SiH4* fell apart as they relaxed on the learned potential PET-MAD, so the simulation lets it split and rejoin with no saddle, beside any path that has one. DFT didn't test that.", "reaction_energy_eV": {"rev-vdW-DF2": 0.0, "r²SCAN+rVV10": 0.05, "optB88-vdW": -0.03, "RPBE": 0.03}}, {"step": "SiH3* → SiH2* + H*", "times": "3", "rev-vdW-DF2": [0.3, 0.61, 7.8, 8.9, 9.6], "r²SCAN+rVV10": [0.36, 0.72, 6.7, 7.9, 8.8], "optB88-vdW": [0.3, 0.64, 7.5, 8.6, 9.4], "RPBE": [0.33, 0.67, 7.2, 8.4, 9.2], "bonds_at_the_saddle": "Si–H 3.53 Å", "log10_prefactor": 14.2}, {"step": "SiH2* → SiH* + H*", "times": "3", "rev-vdW-DF2": [0.11, 0.44, 9.3, 10.0, 10.5], "r²SCAN+rVV10": [0.06, 0.43, 9.4, 10.1, 10.6], "optB88-vdW": [0.2, 0.55, 8.2, 9.1, 9.7], "RPBE": [0.21, 0.57, 8.0, 9.0, 9.6], "bonds_at_the_saddle": "Si–H 3.46 Å", "log10_prefactor": 13.9}, {"step": "SiH* → Si* + H*", "times": "3", "rev-vdW-DF2": [0.17, 0.42, 9.6, 10.3, 10.8], "r²SCAN+rVV10": [0.28, 0.58, 8.0, 9.0, 9.7], "optB88-vdW": [0.19, 0.46, 9.2, 9.9, 10.5], "RPBE": [0.26, 0.51, 8.6, 9.5, 10.1], "bonds_at_the_saddle": "Si–H 2.82 Å", "log10_prefactor": 14.0}, {"step": "2 H* → H2*", "times": "11", "values": "as above"}, {"step": "H2* → H2(g)", "times": "11", "values": "as above"}, {"step": "Ru* → Ru(s)", "times": "2", "reaction_energy_eV": {"rev-vdW-DF2": -1.86, "r²SCAN+rVV10": -1.65, "optB88-vdW": -1.77, "RPBE": -1.63}}, {"step": "2/3 Ru(s) + Si* → 1/3 Ru2Si3(s)", "times": "3", "reaction_energy_eV": {"rev-vdW-DF2": -1.12, "r²SCAN+rVV10": -1.31, "optB88-vdW": -1.09, "RPBE": -1.26}}]}, {"dose": "H2", "sum": "4 CH2CC* + 4 H2(g) → 4 CH3CCH(g)", "steps": [{"step": "H2(g) → H2*", "times": "4", "rev-vdW-DF2": [-0.35, 0.0, 5.8, 5.7, 5.7], "r²SCAN+rVV10": [-0.48, 0.0, 5.8, 5.7, 5.7], "optB88-vdW": [-0.26, 0.0, 5.8, 5.7, 5.7], "RPBE": [-0.13, 0.0, 4.9, 4.8, 4.8]}, {"step": "H2* → 2 H*", "times": "4", "rev-vdW-DF2": [-0.1, 0.09, 12.7, 12.8, 12.8], "r²SCAN+rVV10": [-0.07, 0.09, 12.7, 12.8, 12.8], "optB88-vdW": [-0.12, 0.12, 12.4, 12.5, 12.6], "RPBE": [-0.05, 0.1, 12.6, 12.7, 12.8], "bonds_at_the_saddle": "H–H 1.32 Å", "log10_prefactor": 13.6}, {"step": "CH2CC* + H* → CH3CC*", "times": "4", "rev-vdW-DF2": [-0.5, 0.78, 4.4, 5.8, 6.8], "r²SCAN+rVV10": [-0.56, 0.81, 4.1, 5.5, 6.5], "optB88-vdW": [-0.47, 0.84, 3.8, 5.3, 6.3], "RPBE": [-0.55, 0.88, 3.3, 4.9, 6.0], "bonds_at_the_saddle": "C–H 1.63 Å", "log10_prefactor": 12.6}, {"step": "CH3CC* + H* → CH3CCH*", "times": "4", "rev-vdW-DF2": [-0.27, 0.64, 6.2, 7.3, 8.1], "r²SCAN+rVV10": [-0.22, 0.69, 5.5, 6.8, 7.7], "optB88-vdW": [-0.32, 0.67, 5.8, 7.0, 7.9], "RPBE": [-0.33, 0.62, 6.3, 7.4, 8.2], "bonds_at_the_saddle": "C–H 1.57 Å", "log10_prefactor": 12.9}, {"step": "CH3CCH* → CH3CCH(g)", "times": "4", "rev-vdW-DF2": [1.78, 1.78, -0.7, 2.5, 4.7], "r²SCAN+rVV10": [1.89, 1.89, -1.9, 1.5, 3.8], "optB88-vdW": [1.69, 1.69, 0.3, 3.3, 5.4], "RPBE": [0.84, 0.84, 9.3, 10.8, 11.7], "log10_prefactor": 18.2}]}]}, "competing_reactions": {"fastest_steps_of_each_reactant_and_ligand": {"Ru(dmbd)(CO)3*": [{"step": "Ru(dmbd)(CO)3* → Ru(dmbd)(CO)2* + CO*", "values": "as above"}, {"step": "Ru(dmbd)(CO)3* → Ru(dmbd)(CO)3(g)", "rev-vdW-DF2": [0.8, 0.8, 9.4, 10.8, 11.8], "r²SCAN+rVV10": [1.0, 1.0, 7.3, 9.1, 10.3], "optB88-vdW": [0.89, 0.89, 8.5, 10.1, 11.1], "RPBE": [-0.55, 0.0, 13.0, 13.1, 13.1], "log10_prefactor": 17.9}, {"step": "Ru(dmbd)(CO)3* → Ru(CO)3* + dmbd*", "note": "Its top isn't a converged saddle, but is held where a learned potential's was.", "rev-vdW-DF2": [-1.8, 0.61, 5.1, 6.3, 7.1], "r²SCAN+rVV10": [-1.83, 0.54, 5.8, 6.9, 7.6], "optB88-vdW": [-1.61, 0.56, 5.7, 6.7, 7.5], "RPBE": [-0.85, 0.79, 3.2, 4.7, 5.7], "log10_prefactor": 11.7}], "SiH4*": [{"step": "SiH4* → SiH3* + H*, with no saddle by assumption", "values": "as above"}, {"step": "SiH4* → SiH3* + H*", "rev-vdW-DF2": [0.0, 0.35, 10.1, 10.7, 11.2], "r²SCAN+rVV10": [0.05, 0.44, 9.2, 9.9, 10.5], "optB88-vdW": [-0.03, 0.36, 10.1, 10.7, 11.2], "RPBE": [0.03, 0.41, 9.6, 10.3, 10.8], "bonds_at_the_saddle": "Si–H 3.26 Å", "log10_prefactor": 13.9}, {"step": "SiH4* → SiH4(g)", "rev-vdW-DF2": [1.57, 1.57, -0.4, 2.4, 4.4], "r²SCAN+rVV10": [1.78, 1.78, -2.7, 0.5, 2.8], "optB88-vdW": [1.37, 1.37, 1.7, 4.2, 5.9], "RPBE": [0.94, 0.94, 6.3, 7.9, 9.1], "log10_prefactor": 16.2}], "H2*": [{"step": "H2* → 2 H*", "values": "as above"}, {"step": "H2* → H2(g)", "values": "as above"}], "dmbd*": [{"step": "dmbd* → CH3C(CH2)C(CH2)CH2* + H*", "rev-vdW-DF2": [0.6, 0.89, 5.4, 6.7, 7.7], "r²SCAN+rVV10": [0.63, 0.95, 4.7, 6.2, 7.3], "optB88-vdW": [0.6, 0.88, 5.5, 6.9, 7.8], "RPBE": [0.74, 0.92, 5.1, 6.5, 7.5], "bonds_at_the_saddle": "C–H 1.70 Å", "log10_prefactor": 14.6}, {"step": "dmbd* → dmbd(g)", "rev-vdW-DF2": [1.52, 1.52, 3.4, 6.0, 7.9], "r²SCAN+rVV10": [1.63, 1.63, 2.1, 5.0, 7.0], "optB88-vdW": [1.41, 1.41, 4.5, 6.9, 8.7], "RPBE": [-0.1, 0.0, 13.0, 13.1, 13.1], "log10_prefactor": 19.4}, {"step": "dmbd* → CH3C(CH)C(CH2)CH3* + H*", "rev-vdW-DF2": [0.41, 1.22, 1.5, 3.5, 4.9], "r²SCAN+rVV10": [0.42, 1.27, 1.0, 3.1, 4.5], "optB88-vdW": [0.44, 1.29, 0.7, 2.9, 4.4], "RPBE": [0.47, 1.36, 0.0, 2.3, 3.9], "bonds_at_the_saddle": "C–H 1.78 Å", "log10_prefactor": 14.2}], "CO*": [{"step": "CO* → CO(g)", "values": "as above"}, {"step": "CO* → C* + O*", "rev-vdW-DF2": [0.97, 2.82, -17.4, -12.3, -8.6], "r²SCAN+rVV10": [0.8, 2.87, -17.9, -12.6, -9.0], "optB88-vdW": [0.95, 2.78, -16.9, -11.9, -8.3], "RPBE": [1.68, 3.33, -22.9, -16.8, -12.5], "bonds_at_the_saddle": "C–O 1.84 Å", "log10_prefactor": 12.5}]}, "the_precursor_alone": {"about": "One dose and purge of the precursor on the clean face at 400 °C, in rev-vdW-DF2's simulation.", "gases_given_off_less_taken_up_per_nm2": {"CO(g)": 8.4, "H2(g)": 4.4, "Ru(dmbd)(CO)3(g)": -2.8, "C2H2(g)": 0.23, "CH3CCH(g)": 0.049}, "left_on_each_nm2": {"CH2CC*": 1.9, "Ru(CH3C(CH)C(CH2)CH3)*": 1.2, "Ru(CH3C(CH2)C(CH2)CH2)*": 0.45, "C2*": 0.3}, "one_of_its_routes": "Ru(dmbd)(CO)3(g) → Ru(CH3C(CH)C(CH2)CH3)* + 3 CO(g) + 1/2 H2(g)", "steps": [{"step": "Ru(dmbd)(CO)3(g) → Ru(dmbd)(CO)3*", "values": "as above"}, {"step": "Ru(dmbd)(CO)3* → Ru(dmbd)(CO)2* + CO*", "values": "as above"}, {"step": "Ru(dmbd)(CO)2* → Ru(dmbd)(CO)* + CO*", "values": "as above"}, {"step": "Ru(dmbd)(CO)* → Ru(dmbd)* + CO*", "values": "as above"}, {"step": "Ru(dmbd)* → Ru(CH3C(CH)C(CH2)CH3)* + H*", "values": "as above"}, {"step": "CO* → CO(g)", "times": "3", "values": "as above"}, {"step": "2 H* → H2*", "times": "1/2", "values": "as above"}, {"step": "H2* → H2(g)", "times": "1/2", "values": "as above"}]}, "by_thermodynamics": {"about": "Each reactant's most favourable overall reaction by itself or with the film, whatever its rate, among the calculated solids and this network's gases, by rev-vdW-DF2's free energy at 300 °C.", "Ru(dmbd)(CO)3": {"reaction": "3/2 RuSi(s) + Ru(dmbd)(CO)3(g) → 3/2 SiO2(s) + 5/2 Ru(s) + 13/2 C(s) + 5/2 CH4(g)", "electronic energy, and free energy at 200, 300 and 400 °C with each gas at 1 bar, in eV": {"rev-vdW-DF2": [-8.8, -8.98, -9.01, -9.02], "r²SCAN+rVV10": [-9.41, -9.59, -9.62, -9.63], "optB88-vdW": [-9.35, -9.54, -9.56, -9.57], "RPBE": [-6.71, -6.89, -6.92, -6.93]}, "agreement": "The functionals agree on the sign at 300 °C, where they differ by up to 2.70 eV, or 31% of its mean size."}, "SiH4": {"reaction": "2 RuSi(s) + SiH4(g) → Ru2Si3(s) + 2 H2(g)", "electronic energy, and free energy at 200, 300 and 400 °C with each gas at 1 bar, in eV": {"rev-vdW-DF2": [-0.82, -1.31, -1.4, -1.49], "r²SCAN+rVV10": [-0.67, -1.16, -1.25, -1.34], "optB88-vdW": [-0.82, -1.3, -1.39, -1.49], "RPBE": [-0.56, -1.05, -1.14, -1.23]}, "agreement": "The functionals agree on the sign at 300 °C, where they differ by up to 0.26 eV, or 20% of its mean size."}, "H2": "none"}, "decomposition_in_the_gas": {"method": "Single points in Gaussian bases in our DFT code, on PBE0-D3(BJ) structures, for the single steps that a search with the learned potential OrbMol-v2 found likeliest. Saddles have transition-state theory's rates, and bonds that break without one a ceiling, from rejoining at every collision. The rates are for 10 Pa of the vapour in 100 Pa of N2, and are forward ones alone, so less is lost where the products rejoin. Surfaces, chains and routes of several steps aren't counted, and can be far faster. Against 5 measured rates of silanes' and aluminium alkyls' eliminations at high pressure, the rates were off by a mean factor of 18.1 in ωB97M-V, 19.8 in PBE0-D3(BJ) and 86.0 in r²SCAN-D4. As free-energy barriers, in ωB97M-V, 8 differences between them of over 0.2 eV (0.68 on average) were 29% off, and 100% had the right sign. So ωB97M-V missed our pass mark (tenfold, with differences under 50% off and 85% right in sign). No transition metal's rate was checked, nor the slowing at low pressure. These rates aren't in the simulation.", "Ru(dmbd)(CO)3": {"fastest_at_400_°C": "Ru(dmbd)(CO)3 → Ru(dmbd)(CO)2 + CO", "log10 of a ceiling on the calculated channels' forward rate per second at 200, 300 and 400 °C": {"ωB97M-V": [0.7, 3.8, 5.8], "PBE0-D3(BJ)": [-1.4, 2.1, 4.5], "r²SCAN-D4": [-1.9, 1.7, 4.2], "ωB97M(2)": [-1.0, 2.4, 4.8], "CCSD(T)": [0.2, 3.4, 5.5]}}, "SiH4": {"fastest_at_400_°C": "SiH4 → SiH2 + H2", "doubts": ["This molecule is one of the check's. At 837 °C and high pressure, ωB97M-V's rate for single molecules is 7.4 times too slow."], "log10 of the calculated channels' forward rate per second at 200, 300 and 400 °C": {"ωB97M-V": [-13.9, -9.4, -6.3], "PBE0-D3(BJ)": [-14.8, -10.2, -6.9], "r²SCAN-D4": [-15.2, -10.5, -7.2], "ωB97M(2)": [-14.9, -10.2, -7.0], "CCSD(T)": [-14.4, -9.8, -6.7]}}, "H2": {"fastest_at_400_°C": "H2 → 2 H", "log10 of a ceiling on the calculated channels' forward rate per second at 200, 300 and 400 °C": {"ωB97M-V": [-39.8, -31.6, -25.8], "PBE0-D3(BJ)": [-38.0, -30.1, -24.5], "r²SCAN-D4": [-39.4, -31.3, -25.6], "ωB97M(2)": [-39.8, -31.6, -25.8], "CCSD(T)": [-40.2, -31.9, -26.1]}}}}, "simulated_growth": {"about": "Simulated every 25 °C. Growth is the metal's atoms a nm² in the last cycle, and counts from 0.15. It's unlimited, as in chemical vapour deposition, if it's over 30 or if a dose of the precursor by itself still deposits over a quarter as much after 200 to 1,900 s of it, on the shared steps, which lack any traps or routes that this cycle's add. That deposit may then still be changing, by tenfold or more. What one reactant deposits otherwise is named at about that share, and etching is a net loss of the metal. Such rates assume an endless supply of gas. Self-limited growth needn't be saturated, since the cycle may clear the residues that stop a reactant by itself. A window is where growth is self-limited, the metal's share of the deposit is within 9 at.% of the film's, the precursor doesn't go on depositing with its residues, and no foreign solid is named. One is named only if it's favoured at the end of every dose (in unlimited growth, of the precursor's), among the elements and the incomplete set of compounds, nearly all binary, that were calculated. The face also has to hold over one atom a nm² of each of its foreign elements, even if only in whole ligands, so a solid may be favoured within a window too. Of several, the one that gains most for each of its atoms is named, though another may be more stable. Here the precursor by itself gets up to 2,900 s, which end in up to 600 doses of 2 s. All four functionals put every checked deposition from a halide, a carbonyl or RuO4 too far uphill, by about half of its enthalpy's mean size, so a lack of growth, or etching, may be false even where they agree.", "doubt": "Any metal from the precursor by itself grows at this compound face's rates, though it would soon cover the face, so such growth may be false. The precursor's carbon has no sink in the model's main runs, so any that stays shuts the face, and limits the growth by assumption. A lack of deposition by the precursor alone, or a window's upper end, is therefore no sign that it's stable. In the other limit, if its carbon can also become graphite with no barrier, which may be too easy, the precursor alone first goes on depositing at 375 °C in rev-vdW-DF2. Only bare C atoms and chains become graphite, so any other fragments can jam the face, and delay that by over 100 K.", "rev-vdW-DF2": {"outcomes": {"50 to 100 °C": "no growth of RuSi, with solid SiO2 favoured", "125 to 150 °C": "no growth of RuSi", "175 to 300 °C": "no growth of RuSi, with solid SiC favoured", "325 to 400 °C": "self-limited growth, off the film's composition, with solid SiC favoured", "425 to 475 °C": "self-limited growth, off the film's composition", "500 °C": "self-limited growth, off the film's composition; the precursor by itself deposits more if its residues can form RuC (which is unstable to its elements at 300 °C, and so stands for an impure film)", "525 to 650 °C": "unlimited growth, off the film's composition, with solid C favoured; the precursor by itself deposits more if its residues can form RuC (which is unstable to its elements at 300 °C, and so stands for an impure film)"}, "°C": [100, 150, 200, 250, 300, 350, 400], "Ru in a cycle": [0, 0, 0, 0, 0.043, 0.51, 2.4], "Si in a cycle": [0, 0, 0, 0, 0.064, 0.77, 3.6], "Ru from the precursor alone, with no sink for its carbon": [0, 0, 0, 0, 0, 0, 0], "Ru from the precursor alone, if its residues can form solids, and its carbon graphite, with no barrier": [0, 0, 0, 0, 0, 0.0092, 1.0], "C left in broken ligands by its first dose": [0.0064, 3.1, 16, 16, 16, 16, 16], "at_300_°C_where_the_cycles_give_no_growth": {"left_on_each_nm2": {"Si*": 14, "Ru(CH3C(CH)C(CH2)CH3)*": 2.2, "Ru(CH3C(CH2)C(CH2)CH2)*": 0.46}, "most_limiting_step": "Ru(CH3C(CH)C(CH2)CH3)* → Ru* + CH3C(CH)C(CH2)CH3*, in the dose and purge of SiH4. Its barrier on the bare face is 1.76 eV. Made ten times faster both ways, it raises the growth a few cycles later from 0.043 to 0.28, the most of 18 tried that pile up no residue. Over the last 20 of 200 more cycles the mean growth is 0.28 with that haste, and 0.043 without. It makes a bare adatom, which real growth may not need."}}, "r²SCAN+rVV10": {"outcomes": {"50 to 100 °C": "no growth of RuSi, with solid SiO2 favoured", "125 to 200 °C": "no growth of RuSi", "225 to 325 °C": "no growth of RuSi, with solid SiC favoured", "350 to 400 °C": "self-limited growth, off the film's composition, with solid SiC favoured", "425 °C": "self-limited growth, off the film's composition; the precursor by itself deposits more if its residues can form RuC (which is unstable to its elements at 300 °C, and so stands for an impure film)", "450 to 650 °C": "unlimited growth, off the film's composition, with solid C favoured; the precursor by itself deposits more if its residues can form RuC (which is unstable to its elements at 300 °C, and so stands for an impure film)"}, "°C": [100, 150, 200, 250, 300, 350, 400], "Ru in a cycle": [0, 0, 0, 0, 0.035, 0.47, 2.3], "Si in a cycle": [0, 0, 0, 0, 0.053, 0.71, 3.5], "Ru from the precursor alone, with no sink for its carbon": [0, 0, 0, 0, 0, 0, 0], "Ru from the precursor alone, if its residues can form solids, and its carbon graphite, with no barrier": [0, 0, 0, 0, 0, 0.021, 0.84], "C left in broken ligands by its first dose": [0, 0.63, 11, 16, 16, 16, 16], "at_325_°C_where_the_cycles_give_no_growth": {"left_on_each_nm2": {"Si*": 14, "Ru(CH3C(CH)C(CH2)CH3)*": 1.3, "Ru(CH3C(CH2)C(CH2)CH2)*": 1.3}, "most_limiting_step": "Ru(CH3C(CH)C(CH2)CH3)* → Ru* + CH3C(CH)C(CH2)CH3*, in the dose and purge of SiH4. Its barrier on the bare face is 1.77 eV. Made ten times faster both ways, it raises the growth a few cycles later from 0.14 to 0.73, the most of 19 tried that pile up no residue. Over the last 20 of 200 more cycles the mean growth is 0.73 with that haste, and 0.14 without. It makes a bare adatom, which real growth may not need."}}, "optB88-vdW": {"outcomes": {"50 to 125 °C": "no growth of RuSi", "150 to 250 °C": "no growth of RuSi, with solid SiC favoured", "275 to 325 °C": "self-limited growth, off the film's composition, with solid SiC favoured", "350 to 650 °C": "self-limited growth, off the film's composition"}, "°C": [100, 150, 200, 250, 300, 350, 400], "Ru in a cycle": [0, 0, 0, 0.1, 0.98, 2.9, 3.2], "Si in a cycle": [0, 0, 0, 0.15, 1.5, 4.3, 4.8], "Ru from the precursor alone, with no sink for its carbon": [0, 0, 0, 0, 0, 0, 0], "Ru from the precursor alone, if its residues can form solids, and its carbon graphite, with no barrier": [0, 0, 0, 0, 0, 0, 3.2], "C left in broken ligands by its first dose": [0.02, 2.9, 16, 16, 16, 17, 19], "at_250_°C_where_the_cycles_give_no_growth": {"left_on_each_nm2": {"Si*": 14, "Ru(CH3C(CH)C(CH2)CH3)*": 1.7, "Ru(CH3C(CH2)C(CH2)CH2)*": 0.9}, "most_limiting_step": "Ru(CH3C(CH)C(CH2)CH3)* → Ru* + CH3C(CH)C(CH2)CH3*, in the dose and purge of SiH4. Its barrier on the bare face is 1.56 eV. Made ten times faster both ways, it raises the growth a few cycles later from 0.1 to 0.59, the most of 19 tried that pile up no residue. Over the last 20 of 200 more cycles the mean growth is 0.59 with that haste, and 0.1 without. It makes a bare adatom, which real growth may not need."}}, "RPBE": {"outcomes": {"50 to 650 °C": "no growth of RuSi"}, "°C": [100, 150, 200, 250, 300, 350, 400], "Ru in a cycle": [0, 0, 0, 0, 0, 0, 0], "Si in a cycle": [0, 0, 0, 0, 0, 0, 0], "Ru from the precursor alone, with no sink for its carbon": [0, 0, 0, 0, 0, 0, 0], "Ru from the precursor alone, if its residues can form solids, and its carbon graphite, with no barrier": [0, 0, 0, 0, 0, 0, 0], "C left in broken ligands by its first dose": [0, 0, 0, 0, 0, 0, 0], "at_400_°C_where_the_cycles_give_no_growth": {"left_on_each_nm2": {"Si*": 14}, "most_limiting_step": "Ru(dmbd)(CO)3* → Ru(dmbd)(CO)2* + CO*, in the dose and purge of Ru(dmbd)(CO)3. Its barrier on the bare face is 0.19 eV. Made ten times faster both ways, it raises the growth a few cycles later from 4.5e-08 to 3.6e-07, the most of 31 tried that pile up no residue. Over the last 20 of 200 more cycles the mean growth is 4.5e-07 with that haste, and 4.5e-08 without."}}, "rev-vdW-DF2, if every adsorbate crowds every other": {"50 to 100 °C": "no growth of RuSi", "125 to 150 °C": "no growth of RuSi, with solid SiC favoured", "175 to 300 °C": "no growth of RuSi, with solid C favoured", "325 to 350 °C": "no growth of RuSi", "375 °C": "no growth of RuSi; the precursor by itself deposits more if its residues can form RuC (which is unstable to its elements at 300 °C, and so stands for an impure film)", "400 to 425 °C": "no growth of RuSi", "450 to 475 °C": "no growth of RuSi; the precursor by itself deposits more if its residues can form RuC (which is unstable to its elements at 300 °C, and so stands for an impure film)", "500 to 525 °C": "no growth of RuSi", "550 to 650 °C": "no growth of RuSi; the precursor by itself deposits more if its residues can form RuC (which is unstable to its elements at 300 °C, and so stands for an impure film)"}}, "one_simulated_cycle": {"about": "Cycle 5 of rev-vdW-DF2's simulation at 375 °C, on each nm². Only the largest amounts are given.", "doses": [{"dose": "Ru(dmbd)(CO)3", "gases_given_off_less_taken_up": {"CO(g)": 3.9, "H2(g)": 1.6, "Ru(dmbd)(CO)3(g)": -1.3, "C2H2(g)": 0.068, "CH3CCH(g)": 0.011}, "left_after_its_purge": {"Si*": 13, "Ru(CH3C(CH)C(CH2)CH3)*": 1.8, "CH2CC*": 0.97, "Ru(CH3C(CH2)C(CH2)CH2)*": 0.45}, "change_in_solids": {"Ru2Si3(s)": 0.22}}, {"dose": "SiH4", "gases_given_off_less_taken_up": {"H2(g)": 5.6, "SiH4(g)": -2.0, "C2H2(g)": 0.48, "CH3CCH(g)": 0.024}, "left_after_its_purge": {"Si*": 14, "CH2CC*": 1.4, "Ru(CH3C(CH)C(CH2)CH3)*": 1.1, "Ru(CH3C(CH2)C(CH2)CH2)*": 0.6, "C2*": 0.5, "CHC*": 0.067}, "change_in_solids": {"Ru2Si3(s)": 0.28}}, {"dose": "H2", "gases_given_off_less_taken_up": {"H2(g)": -3.1, "CH3CCH(g)": 0.83, "C2H4(g)": 0.62, "CH3CHCH2(g)": 0.62, "dmbd(g)": 0.14, "CH4(g)": 0.092, "SiH4(g)": 0.072}, "left_after_its_purge": {"Si*": 14, "Ru(CH3C(CH2)C(CH2)CH2)*": 0.8, "Ru(CH3C(CH)C(CH2)CH3)*": 0.58, "C2*": 0.16, "C*": 0.087}, "change_in_solids": {"Ru2Si3(s)": 0.15}}]}, "simulated_window_up_to_400_°C": {"rev-vdW-DF2": "none", "r²SCAN+rVV10": "none", "optB88-vdW": "none", "RPBE": "none", "agreement": "No functional has one.", "rev-vdW-DF2, if every adsorbate crowds every other": "none", "self-limited growth, without the window's other conditions": {"rev-vdW-DF2": "325 to 400 °C", "r²SCAN+rVV10": "350 to 400 °C", "optB88-vdW": "275 to 400 °C", "RPBE": "none"}}}